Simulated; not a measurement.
{"material": "amorphous SiO₂/largely crystalline HfO₂ with an oxide layer of 75% V and 25% Ca", "family": "dipole layers between amorphous silica and largely crystalline hafnia", "design": {"dopant": "Ca", "codopant": "V", "share": 75}, "added_cations_1e14_per_cm2": {"Ca": 1.81, "V": 5.44}, "method": "Learned potentials made this structure. NEP89 quenched the two films, and PET-MAD relaxed them, and then, with every mass set to 25 u, melted the middle of the stack at 5000 K, held it at 3200 K for 4.5 ps, cooled it to 1400 K in 9 ps and then to 100 K, and relaxed it. r²SCAN at 500 eV (PAW, Γ point, dipole correction) then relaxed it for up to 12 steps, towards 0.12 eV/Å. Atoms tagged 0 stayed where the potentials put them, and those tagged 2 moved as one body. The undoped stacks' and crystalline oxides' values were calculated beforehand in the DFT code, with the same PAW files. A threshold shift is the vacuum step of a blank, which is the same stack with a layer of HfO₂, less this stack's.", "check_against_measurements": "This method missed its check: for six elements, differences between mean shifts were 0.32 V off, where 0.25 was allowed and predicting no change gives 0.44. That supports a large change's direction, and not its size. The other quantities are unchecked. No measured shift was compared for Ca. No measured shift was compared for V.", "limits": "There is no silicon channel, gate metal or fixed charge, and the layer was put at the interface by hand. The potentials have no explicit long-range electrostatics. PET-MAD's energies favour large dipoles more than r²SCAN's do, so it probably exaggerates differences between layers. The slab's free faces can set its gap. The melt's height is fixed by an assumed volume for each oxide, which the added thickness mostly repeats.", "note": "This is one small glass. Its step scatters from glass to glass by 0.6 to 1.2 V, depending on the layer, so only the mean of many is a prediction. A state's shares are as the DFT code divides it among the atoms, and another division would give other shares.", "zero_of_the_shifts": "The blank only adds HfO₂ to HfO₂, which should shift nothing, yet its vacuum step lies 0.26 ± 0.05 V from that of the stack with no layer, for an unknown cause. So the zero of these shifts is unsure by about that much, and those from the blank were mostly more negative than the measured ones.", "threshold_shift_of_all_cells_V": {"mean": -0.392, "standard_error": 0.072, "cells": 125, "mean_from_the_stack_with_no_layer": -0.116}, "r2SCAN": {"vacuum_step_hafnia_less_silica_eV": -1.385, "slab_gap_eV": 2.408, "highest_filled_state_shares": {"O": 0.95, "Si": 0.0, "Hf": 0.01, "V": 0.02, "Ca": 0.02}, "lowest_empty_state_shares": {"O": 0.23, "Si": 0.01, "Hf": 0.01, "V": 0.75, "Ca": 0.0}, "threshold_shift_V": -0.317, "largest_force_left_eV_per_angstrom": 0.09, "dopants": {"Ca": {"effective_coordination_number": 5.98, "oxygen_bond_angstrom": 2.441, "share_of_its_oxygens_on_Si": 0.07, "share_of_its_oxygens_on_Hf": 0.57}, "V": {"effective_coordination_number": 3.73, "oxygen_bond_angstrom": 1.702, "share_of_its_oxygens_on_Si": 0.18, "share_of_its_oxygens_on_Hf": 0.45}}, "Si_O_Si_bridges": 46, "oxygens_on_one_Si": 4, "O_O_bonds": 0}, "structure_from_the_learned_potentials": {"cell_angstrom": [10.5, 10.5, 30.0], "elements": "O O O O O Si Si Si Si O Si Si O O O O O O O O Si Si O O Si Si O O O O Si O O Si Si O O Si O O Si Si Si Si O Si O O O O O O Si Si O O O Si O O O O O Si O O O O O Si O O Hf O Hf Hf Hf Hf O O O O O O O O O O O Hf O O O O O O O O O O O O O O Hf Hf Hf O O O O O Hf Hf Hf O O O O O Hf Hf Hf Hf Hf Hf O Hf O Hf Hf O O O O O Hf Hf O O Hf O O O O O O V O O O V O Ca V O O V Ca O O O O O O O O V V", "tags": "0110100111100100111001010110001111000011111110111000011100000000001110012211112111212112212221211212122112122121212112121221222211221111212221121111111111111111111111111", "positions_angstrom": [[1.5, 6.109, 8.816], [9.075, 3.307, 13.413], [10.394, 9.589, 12.073], [9.453, 1.032, 5.489], [8.398, 8.042, 11.44], [4.208, 8.184, 6.494], [9.647, 2.476, 6.284], [8.179, 6.461, 11.829], [1.378, 9.725, 12.682], [4.188, 9.708, 11.011], [8.206, 4.584, 9.629], [3.072, 6.487, 8.682], [7.533, 4.379, 8.185], [9.541, 5.589, 12.225], [8.498, 3.562, 5.87], [2.8, 2.696, 7.808], [2.147, 1.695, 10.079], [0.805, 3.318, 12.016], [4.775, 7.643, 12.421], [9.347, 2.106, 7.847], [7.524, 4.675, 6.599], [10.295, 4.293, 12.942], [7.769, 8.031, 7.928], [3.372, 2.871, 12.116], [6.704, 9.218, 7.958], [0.023, 6.607, 9.089], [7.054, 6.391, 12.988], [3.265, 4.152, 5.724], [8.193, 6.123, 6.214], [9.105, 8.671, 5.688], [1.979, 2.178, 11.653], [6.138, 2.826, 12.435], [9.178, 10.387, 9.922], [6.621, 2.44, 10.893], [9.963, 10.041, 6.0], [0.976, 9.902, 5.481], [5.645, 8.907, 6.772], [2.952, 1.328, 8.673], [6.425, 0.858, 10.638], [8.142, 0.804, 12.828], [5.423, 6.292, 13.016], [3.7, 8.178, 11.352], [9.56, 9.028, 10.811], [4.783, 3.566, 11.795], [9.694, 5.233, 9.414], [2.338, 2.895, 6.251], [10.196, 1.026, 14.609], [3.518, 7.04, 10.187], [5.309, 3.248, 10.256], [3.351, 7.867, 7.847], [0.69, 3.065, 6.119], [9.98, 10.101, 7.622], [4.397, 5.188, 6.362], [5.261, 10.399, 10.042], [5.957, 9.114, 9.367], [0.553, 10.095, 16.917], [5.934, 4.643, 6.159], [2.359, 10.478, 6.096], [3.961, 5.355, 7.93], [3.424, 9.337, 5.674], [2.252, 0.192, 7.728], [2.692, 1.472, 5.501], [4.458, 0.77, 8.936], [8.807, 7.499, 6.821], [10.143, 7.243, 7.684], [4.354, 6.725, 5.747], [10.479, 7.882, 10.082], [7.486, 5.692, 10.559], [8.022, 3.102, 10.359], [9.003, 0.622, 8.404], [7.481, 0.161, 7.974], [2.284, 8.544, 12.062], [3.943, 4.998, 24.09], [5.093, 3.246, 24.515], [8.242, 8.497, 20.417], [5.575, 3.502, 18.915], [0.334, 6.767, 19.119], [0.217, 10.134, 19.005], [10.343, 3.256, 24.519], [1.474, 10.301, 20.736], [6.895, 8.481, 18.931], [4.042, 3.064, 20.302], [2.651, 3.254, 24.466], [8.792, 5.284, 15.847], [5.414, 4.998, 22.701], [1.542, 3.212, 20.811], [9.307, 3.087, 20.288], [5.413, 8.499, 22.699], [10.34, 10.255, 24.514], [5.548, 10.08, 19.179], [7.898, 10.254, 24.464], [7.94, 8.503, 22.507], [5.414, 1.501, 22.696], [4.37, 5.136, 18.89], [2.648, 10.251, 24.462], [9.552, 8.44, 18.702], [0.521, 4.854, 14.293], [2.692, 1.506, 22.507], [1.388, 1.624, 18.674], [2.691, 8.505, 22.502], [3.892, 3.015, 17.428], [5.09, 10.25, 24.512], [5.088, 6.748, 24.514], [0.274, 6.542, 16.918], [5.573, 6.773, 19.165], [1.279, 10.256, 22.989], [2.846, 1.426, 20.422], [7.942, 5.002, 22.509], [10.339, 6.752, 24.515], [4.309, 8.472, 18.792], [7.897, 6.756, 24.465], [6.291, 1.524, 19.233], [6.532, 3.25, 22.989], [7.99, 1.512, 20.369], [1.282, 3.256, 22.991], [4.089, 10.256, 20.724], [6.839, 6.764, 20.859], [7.943, 1.505, 22.508], [6.821, 10.176, 20.862], [7.9, 3.254, 24.466], [3.013, 4.986, 20.396], [3.941, 8.499, 24.087], [9.191, 8.503, 24.092], [8.22, 5.009, 20.404], [6.528, 6.75, 22.99], [9.194, 5.002, 24.093], [2.647, 6.755, 24.458], [3.946, 1.5, 24.09], [1.567, 6.804, 20.824], [0.333, 3.504, 18.988], [6.53, 10.251, 22.989], [0.163, 8.505, 22.702], [6.821, 3.344, 20.836], [9.316, 10.34, 20.451], [1.595, 8.559, 18.856], [4.09, 6.789, 20.692], [9.195, 1.505, 24.094], [2.972, 8.482, 20.407], [0.164, 1.509, 22.703], [2.692, 5.0, 22.505], [1.277, 6.754, 22.986], [9.385, 6.801, 20.644], [6.03, 6.794, 17.103], [0.163, 5.004, 22.7], [3.696, 0.607, 18.479], [6.882, 5.09, 18.936], [1.806, 0.784, 12.489], [10.464, 9.962, 15.323], [1.286, 9.361, 14.306], [4.991, 5.994, 14.524], [7.747, 1.427, 15.474], [7.304, 1.393, 17.176], [9.58, 5.132, 18.861], [8.249, 7.384, 16.794], [8.669, 1.711, 14.005], [9.144, 9.0, 15.349], [0.284, 3.664, 16.927], [2.888, 1.702, 17.387], [2.816, 9.049, 16.764], [3.249, 6.802, 16.66], [1.619, 5.062, 18.968], [4.677, 8.629, 15.548], [4.767, 5.116, 12.121], [8.734, 1.185, 18.275], [6.614, 2.934, 17.217], [2.825, 0.941, 15.964], [6.261, 0.062, 17.224], [10.401, 5.103, 16.002], [4.718, 7.03, 15.946]]}, "structure_after_r2SCAN": {"cell_angstrom": [10.5, 10.5, 30.0], "elements": "O O O O O Si Si Si Si O Si Si O O O O O O O O Si Si O O Si Si O O O O Si O O Si Si O O Si O O Si Si Si Si O Si O O O O O O Si Si O O O Si O O O O O Si O O O O O Si O O Hf O Hf Hf Hf Hf O O O O O O O O O O O Hf O O O O O O O O O O O O O O Hf Hf Hf O O O O O Hf Hf Hf O O O O O Hf Hf Hf Hf Hf Hf O Hf O Hf Hf O O O O O Hf Hf O O Hf O O O O O O V O O O V O Ca V O O V Ca O O O O O O O O V V", "tags": "0110100111100100111001010110001111000011111110111000011100000000001110012211112111212112212221211212122112122121212112121221222211221111212221121111111111111111111111111", "positions_angstrom": [[1.5, 6.109, 8.816], [9.034, 3.367, 13.3], [10.373, 9.593, 12.063], [9.453, 1.032, 5.489], [8.357, 8.072, 11.424], [4.208, 8.184, 6.494], [9.647, 2.476, 6.284], [8.14, 6.49, 11.794], [1.357, 9.752, 12.661], [4.162, 9.726, 10.987], [8.194, 4.599, 9.626], [3.072, 6.487, 8.682], [7.533, 4.379, 8.185], [9.517, 5.639, 12.156], [8.498, 3.562, 5.87], [2.8, 2.696, 7.808], [2.14, 1.702, 10.065], [0.789, 3.358, 11.962], [4.783, 7.672, 12.369], [9.347, 2.106, 7.847], [7.524, 4.675, 6.599], [10.271, 4.342, 12.866], [7.769, 8.031, 7.928], [3.351, 2.887, 12.099], [6.704, 9.218, 7.958], [0.019, 6.604, 9.089], [7.021, 6.395, 12.959], [3.265, 4.152, 5.724], [8.193, 6.123, 6.214], [9.105, 8.671, 5.688], [1.958, 2.202, 11.627], [6.112, 2.842, 12.423], [9.177, 10.404, 9.921], [6.598, 2.454, 10.884], [9.963, 10.041, 6.0], [0.976, 9.902, 5.481], [5.645, 8.907, 6.772], [2.952, 1.328, 8.673], [6.408, 0.873, 10.634], [8.068, 0.858, 12.736], [5.392, 6.315, 12.977], [3.679, 8.203, 11.332], [9.538, 9.036, 10.799], [4.762, 3.577, 11.782], [9.689, 5.228, 9.411], [2.338, 2.895, 6.251], [10.116, 1.105, 14.467], [3.498, 7.049, 10.185], [5.289, 3.259, 10.246], [3.351, 7.867, 7.847], [0.69, 3.065, 6.119], [9.98, 10.101, 7.622], [4.397, 5.188, 6.362], [5.258, 10.403, 10.038], [5.964, 9.119, 9.373], [0.432, 10.302, 16.813], [5.934, 4.643, 6.159], [2.359, 10.478, 6.096], [3.961, 5.355, 7.93], [3.424, 9.337, 5.674], [2.252, 0.192, 7.728], [2.692, 1.472, 5.501], [4.458, 0.77, 8.936], [8.807, 7.499, 6.821], [10.143, 7.243, 7.684], [4.354, 6.725, 5.747], [10.453, 7.878, 10.083], [7.455, 5.726, 10.519], [8.001, 3.126, 10.368], [9.003, 0.622, 8.404], [7.481, 0.161, 7.974], [2.271, 8.568, 12.06], [3.778, 5.241, 23.951], [4.928, 3.49, 24.376], [8.076, 8.74, 20.281], [5.426, 3.746, 18.758], [0.176, 6.999, 18.998], [0.058, 10.357, 18.88], [10.178, 3.5, 24.38], [1.315, 10.531, 20.597], [6.729, 8.722, 18.802], [3.872, 3.287, 20.139], [2.486, 3.498, 24.327], [8.672, 5.407, 15.67], [5.249, 5.242, 22.562], [1.378, 3.462, 20.68], [9.129, 3.313, 20.153], [5.248, 8.743, 22.559], [10.175, 10.499, 24.375], [5.385, 10.321, 19.033], [7.733, 10.497, 24.325], [7.775, 8.747, 22.368], [5.25, 1.745, 22.557], [4.218, 5.37, 18.764], [2.484, 10.495, 24.322], [9.391, 8.668, 18.57], [0.478, 4.933, 14.212], [2.528, 1.75, 22.367], [1.225, 1.865, 18.548], [2.526, 8.749, 22.363], [3.75, 3.238, 17.292], [4.926, 10.494, 24.372], [4.923, 6.992, 24.374], [0.098, 6.716, 16.774], [5.4, 7.017, 19.039], [1.114, 10.5, 22.849], [2.69, 1.659, 20.282], [7.777, 5.246, 22.37], [10.174, 6.996, 24.376], [4.144, 8.715, 18.66], [7.732, 7.0, 24.325], [6.13, 1.764, 19.088], [6.367, 3.494, 22.85], [7.824, 1.744, 20.233], [1.117, 3.5, 22.851], [3.926, 10.508, 20.578], [6.67, 7.0, 20.722], [7.778, 1.749, 22.369], [6.652, 10.418, 20.721], [7.736, 3.497, 24.327], [2.851, 5.219, 20.258], [3.776, 8.743, 23.948], [9.027, 8.746, 23.953], [8.048, 5.25, 20.265], [6.363, 6.993, 22.851], [9.03, 5.246, 23.954], [2.482, 6.998, 24.318], [3.782, 1.743, 23.951], [1.405, 7.038, 20.69], [0.179, 3.734, 18.889], [6.365, 10.495, 22.85], [-0.002, 8.749, 22.563], [6.643, 3.594, 20.684], [9.151, 10.579, 20.319], [1.434, 8.778, 18.721], [3.923, 7.032, 20.555], [9.03, 1.749, 23.954], [2.807, 8.725, 20.268], [-0.0, 1.752, 22.564], [2.527, 5.244, 22.365], [1.112, 6.998, 22.847], [9.219, 7.042, 20.51], [5.867, 7.052, 16.977], [-0.002, 5.248, 22.561], [3.519, 0.819, 18.302], [6.736, 5.342, 18.776], [1.774, 0.81, 12.458], [10.368, 10.064, 15.225], [1.239, 9.421, 14.289], [4.901, 6.071, 14.481], [7.658, 1.601, 15.377], [7.138, 1.616, 17.056], [9.426, 5.36, 18.744], [8.13, 7.471, 16.69], [8.58, 1.79, 13.9], [9.042, 9.119, 15.271], [0.138, 3.84, 16.83], [2.714, 1.948, 17.24], [2.714, 9.293, 16.61], [3.104, 7.03, 16.547], [1.466, 5.294, 18.83], [4.516, 8.786, 15.321], [4.745, 5.128, 12.099], [8.554, 1.394, 18.142], [6.476, 3.172, 17.068], [2.635, 1.214, 15.804], [6.067, 0.301, 17.085], [10.28, 5.254, 15.879], [4.566, 7.212, 15.808]]}, "run_times": ["melt and quench of 2 cells with the learned potential PET-MAD, 64 runs (169 atoms): 3,159 to 12,857 s each on 4 vCPUs (AMD EPYC, Intel Xeon).", "r²SCAN relaxation, 128 runs (169 atoms): 112 to 1,063 s each on 16 vCPUs (AMD EPYC, Intel Xeon).", "HSE06 single point, 4 runs (169 atoms): 953 to 1,256 s each on 16 vCPUs (AMD EPYC, Intel Xeon)."]}